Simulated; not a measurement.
{"formula": "Hf7ZrO16", "space_group": "I-4m2", "property": "surface energy and band edges", "of": {"face": "(0 0 1)", "terminations": ["4 O, with Hf3Zr at 1.02 Å beneath it as cut", "4 O, with 4 Hf at 1.02 Å beneath it as cut"]}, "method": {"name": "r²SCAN on a slab, with HSE06 for the band edges that are marked so", "program": "dft", "known_error": "In our tests on ten faces, ionisation energies were on average 0.4 eV off in HSE06 and 0.8 in r²SCAN, and up to 1.1 and 1.7 too low (MgO), and seven faces' affinities 0.3 and 0.4 eV off on average, and up to 0.9 and 1.2; the surface energy is untested."}, "notes": ["The band edges are the crystal's own, and leave out the face's states in the gap, which either side may hold.", "The cut breaks 27.3 Hf–O (2.38 to 2.40 Å) and 3.9 Zr–O (2.39 Å) bonds per nm², for the two new faces together.", "The slab's two sides differ, so its energy and stress are their means, and any pair of numbers is in the order of the terminations.", "The slab is bare and stoichiometric. A learned potential (PET-OMat) chose its cut and starting positions, from which r²SCAN relaxed it, with its middle held. A reconstruction may have been missed.", "The values leave out spin–orbit coupling.", "The remaining notes are on the crystal's structure and ground state.", "The gap in r²SCAN is typically 20 to 30% too narrow, by our tests."], "structure": {"cell": {"a": 7.16, "c": 10.412}, "sites": [["Hf", "2a", 0, 0, 0], ["Hf", "4f", 0, 0.5, 0.0005], ["Hf", "8h", 0.2501, 0.7501, 0.25], ["Zr", "2b", 0, 0, 0.5], ["O", "8i", 0.2484, 0, 0.152], ["O", "8i", 0.2504, 0, 0.9021], ["O", "8i", 0.2503, 0, 0.6521], ["O", "8i", 0.2515, 0, 0.4013]], "relaxed_in": "r²SCAN", "starting_structure": "an ordered model of a disordered alloy, made by putting other elements into a structure from the Materials Project or the Crystallography Open Database and relaxing it with the learned potential PET-OMat", "slab": {"atoms": 72, "thickness_A": 15.6, "surface_cell": {"a": 7.16, "b": 7.16, "gamma": 90.0}}}, "values": {"mean_surface_energy_J_per_m2": 1.45, "ionisation_energy_eV": [8.3, 8.34], "electron_affinity_eV": [3.2, 3.24], "ionisation_energy_hse06_eV": [9.03, 9.06], "electron_affinity_hse06_eV": [2.81, 2.84], "filled_surface_states_above_valence_top_eV": 0.74, "empty_surface_states_below_conduction_bottom_eV": 0.25, "mean_tensile_surface_stress_averaged_over_directions_N_per_m": 2.6, "outer_atoms_move_out_from_slab_middle_A": [{"O": -0.06}, {"O": -0.06}]}, "ground_state": {"method": "r²SCAN", "program": "dft", "energy_above_hull_meV_per_atom": 45, "magnetic_order": "none"}, "run_times": {"this_property": ["The learned potential PET-OMat, first guess at the structure, which DFT may not use (24 atoms): 11 s on 4 vCPUs (AMD EPYC).", "The learned potential PET-OMat, screening and relaxations of candidate slabs, 3 runs (at most 128 atoms): from 1.7 min (1 face) to 6.8 min (13 faces) on 16 vCPUs, summing to 12 min.", "r²SCAN single point, 11 runs (cell with vacuum): from 12 s (48 atoms, 9 k-points) to 81 s (120 atoms, 6 k-points) on 16 vCPUs (AMD EPYC), summing to 5.6 min.", "r²SCAN single point, 7 runs: from 23 s to 46 s (both of those: 24 atoms, 45 k-points) on 4 vCPUs, summing to 4.0 min.", "r²SCAN relaxation in a fixed cell, 8 runs (cell with vacuum): from 20 s (48 atoms, 9 k-points, 5 steps) to 4.0 min (120 atoms, 6 k-points, 9 steps) on 16 vCPUs (AMD EPYC), summing to 9.0 min.", "r²SCAN single point with band energies, 4 runs (cell with vacuum): from 58 s (72 atoms, 9 k-points, bands at 16 k-points) to 3.1 min (120 atoms, 6 k-points, bands at 14 k-points) on 16 vCPUs, summing to 6.4 min.", "r²SCAN single point with band energies (24 atoms, 3×3×3 k-mesh, bands at 1 k-point): 11 s on 4 vCPUs (AMD EPYC).", "HSE06 single point with band energies (24 atoms, 3×3×3 k-mesh, bands at 4 k-points): 61 s on 16 vCPUs (Intel Xeon).", "HSE06 single point, 3 runs (48 atoms, 4 k-points, cell with vacuum): 7.9 to 9.0 min each on 16 vCPUs (AMD EPYC), summing to 25 min.", "HSE06 single point (72 atoms, 4 k-points, cell with vacuum): 31 min on 32 vCPUs (AMD EPYC).", "Together these used 32 vCPU-hours.", "These runs were for 4 cuts of its faces together."]}}